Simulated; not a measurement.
{"material": "RuAl on 4H-SiC(000-1)", "family": "contacts to silicon carbide", "design": {"semiconductor": "4H-SiC", "face": "(000-1)", "contact": "RuAl"}, "name": "RuAl on 4H-SiC(000-1)", "semiconductor": "4H-SiC", "semiconductor_face": "(000-1)", "contact": "RuAl", "contact_structure": "CsCl type", "contact_space_group": "Pm-3m", "spin": "none, so any magnetic order is left out", "terminating_element": null, "segregated_element": null, "method": "Periodic cells of alternating semiconductor and contact, each with two interfaces and its own orientation of the contact, which takes the strain. The learned potential PET-MAD chose each cell's endings and arrangement. Our DFT code then relaxed all but the semiconductor's middle in r²SCAN (PAW, 480 eV). A barrier joins r²SCAN's Fermi level to the bulk's HSE06 band edges through the electrostatic potential in that middle, with spin–orbit coupling in the valence edge. It is the named face's, and the interface energy is the mean of that face's and the opposite one's. The interface energy is against the bulk semiconductor and the strained contact, whose strain energy is the learned potential's, at the chemical potentials given, which are in the middle of any range that is left free, and against the pure element for any added atoms. That with no reservoir has each cell at the potentials that favour it least, of those that the two crystals allow. A relaxation has settled once its forces are under 0.12 eV/Å and the next step promises under 0.03 eV, or once they are under 0.35 eV/Å and two steps have gained under 0.03 eV.", "check_against_measurements": {"summary": "This method failed its comparison with measurements on such contacts. Against 8 published barriers of cleanly laid or reacted contacts on bare 6H-SiC, it was 0.39 eV off (root mean square), and 0.18 eV too high on average. Seven more, on oxygen-covered 3C-SiC, were 0.71 eV too low. Over all 15, the difference between two contacts was 0.51 eV off, which is worse than the 0.41 eV of predicting none, and had the right sign in only 12 of 23 pairs that differ by 0.2 eV or more. Most compounds, and interface energies, are unchecked. The calculated gaps are 0.11 to 0.14 eV under the measured ones in Hara's thesis (Kyoto University). So these values are this method's, and aren't known to be a real contact's.", "properties": {}}, "notes": ["with one cell, the barrier is that of the arrangement found, and another search could give a different one", "on this polar face the barrier is rough, as the potential's slope in the semiconductor's middle is followed in a straight line to the face", "every interface is clean and at 0 K; the search lets the outer 3 to 4 Å of each crystal mix, which for a reactive metal can take up most or all of the contact, as that may be only 11 Å thick", "the search is short and can miss the lowest arrangement, and the barriers have no image lowering or band bending", "the k-mesh is shifted to leave out the zone's centre, so states at a band's very edge aren't sampled; a negative barrier means that the Fermi level lies in the band, and its size is rough", "VASP supplied the band edges' small steps from the k-mesh to the true extrema, and the spin–orbit shift", "the search could add or remove outer atoms, so the element that meets the contact needn't be the one that usually ends this face"], "electron_barrier_eV": 2.12, "hole_barrier_eV": 1.02, "hse06_band_gap_eV": 3.14, "interface_energy_J_per_m2": 2.06, "interface_energy_with_no_reservoir_J_per_m2": 2.46, "values_are": "means over the cells", "cells_without_a_result": 0, "barrier_standard_error_eV": 0.27, "barrier_standard_error_is": "from the 0.27 eV by which such a contact's cells usually scatter", "chemical_potentials_against_the_elements_eV": {"Si": -0.36, "C": -0.36, "Ru": -0.71, "Al": -0.71}, "cells": [{"contact_face": "(111)", "contact_strains_percent": [-3.5, -3.5], "area_angstrom2": 57.4, "formula": "C56Al28Ru29Si62", "electron_barrier_eV": 2.12, "hole_barrier_eV": 1.02, "interface_energy_J_per_m2": 2.06, "rough_electron_barrier_at_the_opposite_face_eV": 1.58, "k_mesh": [4, 4, 1], "largest_force_eV_per_angstrom": 0.053, "relaxation_settled": true, "thickest_mixed_layer_angstrom": 0.5, "contact_atoms": 57, "contact_atoms_over_3.6_angstrom_from_the_semiconductors": 36, "structure_from_the_learned_potential": {"lattice_angstrom": [[6.152, 5.327, 0.0], [-7.689, 2.664, 0.0], [4.238, -0.554, 34.835]], "species": ["Al", "Al", "Al", "Al", "Ru", "Ru", "Ru", "Ru", "Al", "Al", "Al", "Al", "Si", "Ru", "Si", "Si", "Si", "Si", "Si", "Si", "Si", "C", "C", "C", "C", "C", "C", "C", "Si", "Si", "Si", "Si", "Si", "Si", "Si", "C", "C", "C", "C", "C", "C", "C", "Si", "Si", "Si", "Si", "Si", "Si", "Si", "C", "C", "C", "C", "C", "C", "C", "Si", "Si", "Si", "Si", "Si", "Si", "Si", "C", "C", "C", "C", "C", "C", "C", "Si", "Si", "Si", "Si", "Si", "Si", "Si", "C", "C", "C", "C", "C", "C", "C", "Si", "Si", "Si", "Si", "Si", "Si", "Si", "C", "C", "C", "C", "C", "C", "C", "Si", "Si", "Si", "Si", "Si", "Si", "Si", "C", "C", "C", "C", "C", "C", "C", "Si", "Si", "Si", "Si", "Si", "Si", "Si", "C", "C", "C", "C", "C", "C", "C", "Si", "Si", "Si", "Si", "Si", "Ru", "Ru", "Ru", "Ru", "Al", "Al", "Al", "Al", "Ru", "Ru", "Ru", "Ru", "Al", "Al", "Al", "Al", "Ru", "Ru", "Ru", "Ru", "Al", "Al", "Al", "Al", "Ru", "Ru", "Ru", "Ru", "Al", "Al", "Al", "Al", "Ru", "Ru", "Ru", "Ru", "Al", "Al", "Al", "Al", "Ru", "Ru", "Ru", "Ru"], "cartesian_positions_angstrom": [[1.926, 2.305, -14.813], [-1.922, 3.685, -14.609], [5.0, 4.977, -14.572], [1.084, 6.341, -14.573], [-2.722, 1.455, -13.797], [0.465, 4.031, -13.66], [-6.67, 2.86, -13.301], [-3.463, 5.385, -13.235], [2.791, 4.607, -12.926], [-4.221, 3.13, -12.9], [-0.615, 1.948, -12.844], [-1.07, 5.84, -12.772], [1.836, 2.356, -12.401], [1.368, 6.262, -11.889], [-3.127, 5.356, -10.659], [-7.586, 2.686, -10.594], [-1.518, 2.659, -10.444], [3.058, 5.338, -10.355], [-0.034, 5.3, -10.302], [-4.619, 2.673, -10.274], [1.557, 2.662, -10.212], [-1.583, 6.232, -9.865], [-3.054, 3.592, -9.848], [-1.5, 0.87, -9.854], [3.108, 3.567, -9.743], [-0.015, 3.54, -9.717], [-6.153, 3.537, -9.681], [1.527, 6.214, -9.671], [-1.559, 6.23, -7.937], [-3.067, 3.572, -7.92], [-1.522, 0.886, -7.921], [3.096, 3.557, -7.868], [-0.01, 3.552, -7.838], [-6.161, 3.536, -7.829], [1.531, 6.212, -7.827], [-3.062, 1.787, -7.282], [-1.547, 4.46, -7.27], [4.622, 4.452, -7.26], [-4.606, 4.438, -7.256], [1.544, 4.431, -7.236], [-0.01, 1.774, -7.24], [-0.02, 7.087, -7.239], [-0.006, 1.776, -5.348], [1.542, 4.437, -5.346], [-4.608, 4.438, -5.358], [4.618, 4.445, -5.359], [-3.068, 1.781, -5.368], [-1.544, 4.449, -5.362], [-0.007, 7.098, -5.349], [-6.151, 3.552, -4.725], [3.081, 3.55, -4.724], [-3.073, 3.551, -4.726], [-1.542, 6.216, -4.719], [-1.541, 0.889, -4.722], [-0.005, 3.556, -4.725], [1.542, 6.218, -4.728], [-6.152, 3.552, -2.832], [3.076, 3.552, -2.832], [-3.076, 3.552, -2.832], [-1.538, 6.215, -2.832], [-1.538, 0.888, -2.832], [0.0, 3.552, -2.832], [1.538, 6.215, -2.832], [-4.614, 2.664, -2.209], [-3.076, 5.327, -2.209], [-1.538, 2.664, -2.209], [0.0, 5.327, -2.209], [0.0, 0.0, -2.209], [1.538, 2.664, -2.209], [3.076, 5.327, -2.209], [-4.614, 2.664, -0.315], [-3.076, 5.327, -0.315], [-1.538, 2.664, -0.315], [0.0, 5.327, -0.315], [0.0, 0.0, -0.315], [1.538, 2.664, -0.315], [3.076, 5.327, -0.315], [-6.152, 3.552, 0.315], [3.076, 3.552, 0.315], [-3.076, 3.552, 0.315], [-1.538, 6.215, 0.315], [-1.538, 0.888, 0.315], [0.0, 3.552, 0.315], [1.538, 6.215, 0.315], [-6.152, 3.552, 2.203], [3.076, 3.552, 2.203], [-3.076, 3.552, 2.203], [-1.538, 6.215, 2.203], [-1.538, 0.888, 2.203], [0.0, 3.552, 2.203], [1.538, 6.215, 2.203], [0.0, 1.776, 2.826], [1.538, 4.44, 2.826], [-4.614, 4.44, 2.826], [4.614, 4.44, 2.826], [-3.076, 1.776, 2.826], [-1.538, 4.44, 2.826], [0.0, 7.103, 2.826], [0.016, 1.786, 4.724], [1.532, 4.429, 4.722], [-4.612, 4.419, 4.723], [4.625, 4.438, 4.722], [-3.082, 1.786, 4.722], [-1.538, 4.439, 4.761], [-0.019, 7.111, 4.723], [-6.152, 3.55, 5.384], [3.087, 3.525, 5.297], [-3.082, 3.553, 5.402], [-1.533, 6.218, 5.402], [-1.522, 0.909, 5.298], [0.001, 3.544, 5.401], [1.509, 6.218, 5.298], [-1.538, 0.945, 7.17], [3.127, 3.517, 7.169], [1.483, 6.183, 7.169], [-6.152, 3.548, 7.313], [0.01, 3.533, 7.344], [-1.53, 6.229, 7.344], [-3.094, 3.548, 7.345], [3.074, 5.324, 7.536], [1.604, 2.675, 7.877], [-4.635, 2.595, 7.879], [-0.047, 0.047, 7.88], [-1.571, 2.661, 7.959], [-3.058, 5.354, 7.961], [0.014, 5.294, 7.961], [3.073, 5.327, 9.32], [2.038, 3.047, 9.72], [-0.583, 0.24, 9.722], [-4.529, 2.036, 9.722], [-1.537, 4.442, 9.839], [-2.136, 2.111, 10.208], [-3.254, 6.12, 10.208], [0.774, 5.082, 10.208], [-6.15, 3.55, 10.555], [-0.002, 2.696, 11.44], [-3.814, 3.98, 11.44], [-0.796, 6.64, 11.443], [3.077, 5.326, 11.699], [2.281, 3.117, 12.2], [-0.762, 0.416, 12.201], [-4.592, 1.793, 12.202], [-1.538, 4.438, 12.2], [0.771, 4.894, 13.179], [-3.087, 6.21, 13.183], [-2.297, 2.211, 13.181], [-6.152, 3.551, 13.192], [-0.771, 6.653, 14.023], [3.076, 5.327, 14.104], [-3.839, 3.997, 14.024], [-0.005, 2.666, 14.024], [-4.62, 1.783, 14.943], [-0.761, 0.443, 14.952], [-1.54, 4.439, 14.938], [2.302, 3.097, 14.943], [-3.079, 6.215, 15.833], [0.77, 4.882, 15.823], [-6.152, 3.55, 15.822], [-2.309, 2.217, 15.829], [-0.772, 6.665, 16.702], [3.077, 5.326, 16.746], [-3.852, 3.993, 16.707], [0.0, 2.655, 16.702], [2.306, 3.113, 17.612], [-1.54, 4.438, 17.559], [-0.782, 0.443, 17.637], [-4.61, 1.768, 17.606], [-3.083, 6.216, 18.497], [0.769, 4.881, 18.464], [-6.149, 3.55, 18.439], [-2.318, 2.213, 18.495], [-0.004, 2.667, 19.393], [-3.849, 3.981, 19.387], [3.042, 5.335, 19.478], [-0.744, 6.654, 19.379]]}, "structure_relaxed_in_r2scan": {"lattice_angstrom": [[6.152, 5.327, 0.0], [-7.689, 2.664, 0.0], [4.28, -0.599, 34.849]], "species": ["Al", "Al", "Al", "Al", "Ru", "Ru", "Ru", "Ru", "Al", "Al", "Al", "Al", "Si", "Ru", "Si", "Si", "Si", "Si", "Si", "Si", "Si", "C", "C", "C", "C", "C", "C", "C", "Si", "Si", "Si", "Si", "Si", "Si", "Si", "C", "C", "C", "C", "C", "C", "C", "Si", "Si", "Si", "Si", "Si", "Si", "Si", "C", "C", "C", "C", "C", "C", "C", "Si", "Si", "Si", "Si", "Si", "Si", "Si", "C", "C", "C", "C", "C", "C", "C", "Si", "Si", "Si", "Si", "Si", "Si", "Si", "C", "C", "C", "C", "C", "C", "C", "Si", "Si", "Si", "Si", "Si", "Si", "Si", "C", "C", "C", "C", "C", "C", "C", "Si", "Si", "Si", "Si", "Si", "Si", "Si", "C", "C", "C", "C", "C", "C", "C", "Si", "Si", "Si", "Si", "Si", "Si", "Si", "C", "C", "C", "C", "C", "C", "C", "Si", "Si", "Si", "Si", "Si", "Ru", "Ru", "Ru", "Ru", "Al", "Al", "Al", "Al", "Ru", "Ru", "Ru", "Ru", "Al", "Al", "Al", "Al", "Ru", "Ru", "Ru", "Ru", "Al", "Al", "Al", "Al", "Ru", "Ru", "Ru", "Ru", "Al", "Al", "Al", "Al", "Ru", "Ru", "Ru", "Ru", "Al", "Al", "Al", "Al", "Ru", "Ru", "Ru", "Ru"], "cartesian_positions_angstrom": [[1.897, 2.345, -14.841], [-1.941, 3.725, -14.611], [4.969, 5.01, -14.562], [1.032, 6.388, -14.602], [-2.778, 1.483, -13.816], [0.465, 4.08, -13.666], [-6.719, 2.907, -13.299], [-3.477, 5.399, -13.268], [2.792, 4.628, -12.923], [-4.277, 3.15, -12.901], [-0.678, 2.034, -12.813], [-1.082, 5.87, -12.785], [1.808, 2.39, -12.426], [1.361, 6.266, -11.9], [-3.106, 5.352, -10.63], [-7.582, 2.662, -10.587], [-1.512, 2.63, -10.446], [3.064, 5.328, -10.346], [-0.039, 5.282, -10.299], [-4.611, 2.681, -10.28], [1.558, 2.66, -10.217], [-1.571, 6.219, -9.829], [-3.041, 3.575, -9.846], [-1.496, 0.849, -9.845], [3.109, 3.558, -9.74], [-0.009, 3.528, -9.714], [-6.146, 3.536, -9.689], [1.525, 6.212, -9.703], [-1.556, 6.221, -7.912], [-3.058, 3.564, -7.915], [-1.518, 0.872, -7.916], [3.101, 3.551, -7.863], [-0.006, 3.547, -7.837], [-6.156, 3.534, -7.832], [1.53, 6.211, -7.832], [-3.062, 1.777, -7.284], [-1.54, 4.45, -7.256], [4.623, 4.444, -7.244], [-4.601, 4.431, -7.253], [1.548, 4.431, -7.24], [-0.005, 1.769, -7.238], [-0.012, 7.087, -7.236], [-0.004, 1.771, -5.348], [1.544, 4.435, -5.347], [-4.605, 4.435, -5.355], [4.619, 4.442, -5.352], [-3.067, 1.777, -5.367], [-1.541, 4.444, -5.356], [-0.005, 7.095, -5.346], [-6.15, 3.55, -4.725], [3.081, 3.548, -4.723], [-3.072, 3.548, -4.726], [-1.539, 6.214, -4.717], [-1.539, 0.886, -4.721], [-0.001, 3.552, -4.725], [1.544, 6.216, -4.728], [-6.152, 3.552, -2.832], [3.076, 3.552, -2.832], [-3.076, 3.552, -2.832], [-1.538, 6.215, -2.832], [-1.538, 0.888, -2.832], [0.0, 3.552, -2.832], [1.538, 6.215, -2.832], [-4.614, 2.664, -2.209], [-3.076, 5.327, -2.209], [-1.538, 2.664, -2.209], [0.0, 5.327, -2.209], [0.0, 0.0, -2.209], [1.538, 2.664, -2.209], [3.076, 5.327, -2.209], [-4.614, 2.664, -0.315], [-3.076, 5.327, -0.315], [-1.538, 2.664, -0.315], [0.0, 5.327, -0.315], [0.0, 0.0, -0.315], [1.538, 2.664, -0.315], [3.076, 5.327, -0.315], [-6.152, 3.552, 0.315], [3.076, 3.552, 0.315], [-3.076, 3.552, 0.315], [-1.538, 6.215, 0.315], [-1.538, 0.888, 0.315], [0.0, 3.552, 0.315], [1.538, 6.215, 0.315], [-6.152, 3.552, 2.203], [3.076, 3.552, 2.203], [-3.076, 3.552, 2.203], [-1.538, 6.215, 2.203], [-1.538, 0.888, 2.203], [0.0, 3.552, 2.203], [1.538, 6.215, 2.203], [0.0, 1.776, 2.826], [1.538, 4.44, 2.826], [-4.614, 4.44, 2.826], [4.614, 4.44, 2.826], [-3.076, 1.776, 2.826], [-1.538, 4.44, 2.826], [0.0, 7.103, 2.826], [0.015, 1.785, 4.719], [1.531, 4.431, 4.72], [-4.614, 4.423, 4.719], [4.625, 4.438, 4.72], [-3.08, 1.787, 4.72], [-1.537, 4.44, 4.75], [-0.015, 7.112, 4.719], [-6.152, 3.552, 5.382], [3.085, 3.528, 5.301], [-3.081, 3.557, 5.39], [-1.532, 6.218, 5.389], [-1.522, 0.908, 5.301], [-0.001, 3.545, 5.39], [1.513, 6.22, 5.3], [-1.536, 0.941, 7.167], [3.12, 3.524, 7.165], [1.491, 6.193, 7.165], [-6.152, 3.553, 7.305], [0.002, 3.541, 7.322], [-1.528, 6.222, 7.32], [-3.086, 3.557, 7.32], [3.076, 5.328, 7.546], [1.591, 2.679, 7.875], [-4.628, 2.613, 7.874], [-0.04, 0.038, 7.874], [-1.57, 2.662, 7.937], [-3.063, 5.358, 7.936], [0.021, 5.303, 7.934], [3.069, 5.331, 9.323], [1.99, 3.076, 9.717], [-0.576, 0.179, 9.717], [-4.472, 2.085, 9.717], [-1.541, 4.435, 9.819], [-2.118, 2.088, 10.226], [-3.289, 6.11, 10.22], [0.764, 5.117, 10.214], [-6.157, 3.548, 10.517], [0.005, 2.706, 11.478], [-3.824, 3.963, 11.482], [-0.815, 6.647, 11.49], [3.078, 5.327, 11.725], [2.283, 3.12, 12.215], [-0.772, 0.426, 12.213], [-4.605, 1.776, 12.213], [-1.548, 4.438, 12.18], [0.76, 4.884, 13.2], [-3.089, 6.215, 13.198], [-2.307, 2.216, 13.188], [-6.157, 3.546, 13.192], [-0.778, 6.642, 14.046], [3.069, 5.334, 14.123], [-3.844, 4.0, 14.034], [-0.016, 2.658, 14.045], [-4.625, 1.791, 14.938], [-0.764, 0.436, 14.96], [-1.543, 4.434, 14.929], [2.298, 3.098, 14.95], [-3.076, 6.206, 15.837], [0.769, 4.885, 15.836], [-6.155, 3.55, 15.823], [-2.314, 2.221, 15.846], [-0.77, 6.667, 16.718], [3.085, 5.312, 16.76], [-3.867, 3.995, 16.715], [0.004, 2.648, 16.721], [2.308, 3.115, 17.624], [-1.546, 4.424, 17.558], [-0.779, 0.44, 17.636], [-4.592, 1.757, 17.621], [-3.079, 6.21, 18.507], [0.77, 4.873, 18.485], [-6.138, 3.548, 18.424], [-2.302, 2.208, 18.531], [0.012, 2.658, 19.403], [-3.849, 3.972, 19.418], [3.047, 5.332, 19.484], [-0.732, 6.657, 19.369]]}}], "notes_on_the_results": {"notes": ["the search could add or remove atoms at the chemical potentials given, as if from a reservoir, and the interface energy includes what that gained; had the two crystals been their only source, with pure elements left over, the same cells would give 2.46 J/m², or less if those elements reacted in turn"]}, "run_times": ["structure search with the learned potential PET-MAD (175 atoms): 874 s on 16 vCPUs (AMD EPYC).", "r²SCAN relaxation in our DFT code (175 atoms): 194 s on 16 vCPUs (AMD EPYC).", "r²SCAN single point in our DFT code (175 atoms): 429 s on 16 vCPUs (AMD EPYC)."]}